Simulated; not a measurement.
{"formula": "TaWMn4", "space_group": "F-43m", "property": "Bader charges", "method": {"name": "r²SCAN, with Bader's analysis of the density", "program": "our DFT code", "known_error": "In our tests on over 100 crystals, our DFT code's and VASP's mean charges of an element differed by 0.01 e in the median, and by about 0.3 e at most, in perchlorates, where our DFT code's match a calculation with all the electrons."}, "notes": ["A Bader charge is not an oxidation state: in a salt it's usually smaller, and in an alloy it also counts how the atoms share the space.", "Our own script averages the atoms' charges, and gives any maximum of the density on a bond between two like atoms of a non-metal or metalloid to those atoms.", "Electrons between the atoms, as in an electride, count as an atom's unless the density has a maximum there.", "The values leave out spin–orbit coupling.", "The remaining notes are on the crystal's structure and ground state.", "r²SCAN can give a metal moments that are too large, or that the real one lacks, and can choose the wrong order."], "caution": "The crystal's structure or ground state is in some doubt; see the notes after the results.", "values": {"mean_charges_e": {"Ta": 0.94, "W": -0.14, "Mn": -0.2}, "mean_basin_volumes_Å3": {"Ta": 14.5, "W": 17.7, "Mn": 11.8}}, "structure": {"cell": {"a": 6.825}, "sites": [["Ta", "4a", 0, 0, 0], ["W", "4c", 0.25, 0.25, 0.25], ["Mn", "16e", 0.6254, 0.6254, 0.6254]], "relaxed_in": "r²SCAN", "starting_structure": "a calculated one from the Alexandria database"}, "ground_state": {"method": "r²SCAN", "program": "our DFT code", "energy_above_hull_meV_per_atom": 103, "magnetic_order": "antiferromagnetic"}, "notes_on_the_results": {"notes": ["The remaining notes are on the crystal's structure and ground state.", "Another structure of this formula, one built by analogy with a form of TaWFe₄, in space group P-3m1, lies 45 meV per atom below the crystal.", "In its magnetic order, a distortion strains the crystal by up to 1.4% and shifts atoms by up to 0.06 Å, which is averaged out in the structure that is given."]}, "run_times": {"this_property": ["Our DFT code, r²SCAN single point with Bader charges (12 atoms, 500 k-points, spin-polarised): 23 s on 16 vCPUs (AMD EPYC)."]}}